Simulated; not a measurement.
{"series": "CHCHCHCCH* + O* → CHCCHCHC* + OH*, on the clean faces of conductors", "what_changes": "the face", "about": "These values are gathered from the members' own records, and the series may have further members that aren't given here. A pair of members is compared in the methods that have both. The methods disagree on it if two put it in opposite orders, each by more than any stated margin, and it's otherwise too close to tell if one is within that margin. Signs are counted likewise. A percentage is null where the mean size is within the margin. Agreement between methods doesn't show that they're right.", "quantities": [{"quantity": "the reaction's energy, in eV", "methods_and_checks": ["Plane-wave PAW DFT. rev-vdW-DF2 made the structures and vibrations, from starts that learned potentials proposed, and r²SCAN+rVV10, optB88-vdW and RPBE are single points on those structures. optB88-vdW is close kin to rev-vdW-DF2, so their agreement shows little, and RPBE has no dispersion, so it binds large fragments too weakly. A star marks what is adsorbed. Each fragment is alone in its cell on a clean face, where a film that grows is crowded and rough. Energies are electronic, with no zero-point energy unless they say so. Against 9 binding energies of H, O and small molecules on Ru, Rh and Ir, derived from measurements, the mean absolute error was 0.33 eV (29% of the mean size) in rev-vdW-DF2, 0.49 (43%) in r²SCAN+rVV10, 0.33 (29%) in optB88-vdW and 0.29 (25%) in RPBE. In rev-vdW-DF2, all of them were too strong. RPBE's error is mostly that of NH₃ and two alkanes, which it binds too weakly or not at all. In rev-vdW-DF2, 7 differences between them of over 0.2 eV (0.61 on average) were 25% off, and 100% had the right sign. So rev-vdW-DF2 missed our pass mark (0.2 eV and 25%, with differences under 50% off and 85% right in sign). Trends between faces are barely tested. No measured case had a halogen, a precursor or a large ligand, or was on Mo or a compound."], "members": [{"member": "Cu(111)", "rev-vdW-DF2": -0.1, "r²SCAN+rVV10": -0.1, "optB88-vdW": -0.07, "RPBE": -0.06}, {"member": "Ru(10-11)", "rev-vdW-DF2": 0.19, "r²SCAN+rVV10": 0.14, "optB88-vdW": 0.2, "RPBE": 0.19}], "agreement": {"margin": 0.05, "all methods but RPBE": {"on_each_member's_sign": {"agree": 2, "disagree": 0}, "on_each_pair's_order": {"agree": 1, "disagree": 0}}, "all methods": {"on_each_member's_sign": {"agree": 2, "disagree": 0}, "on_each_pair's_order": {"agree": 1, "disagree": 0}}, "r²SCAN+rVV10 against rev-vdW-DF2": {"on_each_member's_sign": {"agree": 2, "disagree": 0}, "on_each_pair's_order": {"agree": 1, "disagree": 0}, "mean_difference": -0.025, "mean_absolute_difference_as_percent_of_the_mean_size": 17.2, "mean_absolute_difference_in_changes_between_members_as_percent_of_their_mean_size": 17.2}, "optB88-vdW against rev-vdW-DF2": {"on_each_member's_sign": {"agree": 2, "disagree": 0}, "on_each_pair's_order": {"agree": 1, "disagree": 0}, "mean_difference": 0.02, "mean_absolute_difference_as_percent_of_the_mean_size": 13.8, "mean_absolute_difference_in_changes_between_members_as_percent_of_their_mean_size": 6.9}, "RPBE against rev-vdW-DF2": {"on_each_member's_sign": {"agree": 2, "disagree": 0}, "on_each_pair's_order": {"agree": 1, "disagree": 0}, "mean_difference": 0.02, "mean_absolute_difference_as_percent_of_the_mean_size": 13.8, "mean_absolute_difference_in_changes_between_members_as_percent_of_their_mean_size": 13.8}}}, {"quantity": "the barrier, as the rise from the reactants to the highest of them, the top and the products, in eV", "methods_and_checks": ["Plane-wave PAW DFT. rev-vdW-DF2 made the structures and vibrations, from starts that learned potentials proposed, and r²SCAN+rVV10, optB88-vdW and RPBE are single points on those structures. optB88-vdW is close kin to rev-vdW-DF2, so their agreement shows little, and RPBE has no dispersion, so it binds large fragments too weakly. A star marks what is adsorbed. Each fragment is alone in its cell on a clean face, where a film that grows is crowded and rough. Energies are electronic, with no zero-point energy unless they say so. Against 15 barriers of small molecules on Ru, Rh, Ir and NiAl, derived from measurements (three are those of functionals that match molecular beams, one of them RPBE), the mean absolute error was 0.41 eV (46% of the mean size) in rev-vdW-DF2, 0.50 (55%) in r²SCAN+rVV10, 0.35 (39%) in optB88-vdW and 0.16 (18%) in RPBE. On average rev-vdW-DF2 put the 7 from the gas 0.56 eV (77%) too low, the 5 splittings on the surface 0.29 eV (31%) too low and the 3 recombinations 0.28 eV (22%) too high. In rev-vdW-DF2, 29 differences between them of over 0.2 eV (0.87 on average) were 58% off, and 86% had the right sign. So rev-vdW-DF2 missed our pass mark (0.2 eV and 25%, with differences under 50% off and 85% right in sign). RPBE met it. Trends between faces are barely tested. No measured case had a halogen, a precursor or a large ligand, or was on Mo or a silicide."], "members": [{"member": "Cu(111)", "rev-vdW-DF2": 0.98, "r²SCAN+rVV10": 1.08, "optB88-vdW": 1.04, "RPBE": 1.02}, {"member": "Ru(10-11)", "rev-vdW-DF2": 1.17, "r²SCAN+rVV10": 1.25, "optB88-vdW": 1.17, "RPBE": 1.26}], "agreement": {"margin": 0.05, "all methods but RPBE": {"on_each_member's_sign": {"agree": 2, "disagree": 0}, "on_each_pair's_order": {"agree": 1, "disagree": 0}}, "all methods": {"on_each_member's_sign": {"agree": 2, "disagree": 0}, "on_each_pair's_order": {"agree": 1, "disagree": 0}}, "r²SCAN+rVV10 against rev-vdW-DF2": {"on_each_member's_sign": {"agree": 2, "disagree": 0}, "on_each_pair's_order": {"agree": 1, "disagree": 0}, "mean_difference": 0.09, "mean_absolute_difference_as_percent_of_the_mean_size": 8.4, "mean_absolute_difference_in_changes_between_members_as_percent_of_their_mean_size": 10.5}, "optB88-vdW against rev-vdW-DF2": {"on_each_member's_sign": {"agree": 2, "disagree": 0}, "on_each_pair's_order": {"agree": 1, "disagree": 0}, "mean_difference": 0.03, "mean_absolute_difference_as_percent_of_the_mean_size": 2.8, "mean_absolute_difference_in_changes_between_members_as_percent_of_their_mean_size": 31.6}, "RPBE against rev-vdW-DF2": {"on_each_member's_sign": {"agree": 2, "disagree": 0}, "on_each_pair's_order": {"agree": 1, "disagree": 0}, "mean_difference": 0.065, "mean_absolute_difference_as_percent_of_the_mean_size": 6.0, "mean_absolute_difference_in_changes_between_members_as_percent_of_their_mean_size": 26.3}}}]}